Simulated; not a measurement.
{"formula": "Li7MoO6", "space_group": "P1", "property": "refractive index and optical absorption", "method": {"name": "r²SCAN+U by independent particles, moved to HSE06's gap, without excitons, local fields, phonons or spin–orbit coupling", "program": "dft", "known_error": "We have no test on magnets, and in our tests on 54 other crystals with direct gaps over 1.2 eV, it missed the refractive index measured below the gap by 3% on average."}, "notes": ["In a magnet one shift for all transitions is crude, and those within an ion's own shell, which colour many such crystals, are missing.", "The onsets share the error of HSE06's gap. In our one test on a magnet of a 4d or 5d metal HSE06's gap was about 2 eV wider than the measured one, and in 44 magnetic insulators of 3d metals it missed by 0.7 eV on average.", "Coordinates of k are in the reciprocal axes of the conventional cell.", "The remaining notes are on the crystal's structure and ground state.", "The gap in r²SCAN+U may be too narrow, but a U on Mo or W can also open a gap in a crystal that is really a metal.", "r²SCAN+U can choose the wrong magnetic order, or give one to a crystal that really has none.", "A U can give moments to a compound with one d electron that really has none, as it does the metal SrVO₃, and VO₂, whose ions really pair.", "With a U, an order of the d orbitals can distort a crystal far more than it really does."], "caution": "Some of these results are doubtful; see the notes after them.", "structure": {"cell": {"a": 5.426, "b": 5.534, "c": 5.716, "alpha": 91.43, "beta": 117.28, "gamma": 119}, "sites": [["Li", "1a", 0, 0, 0], ["Li", "1a", 0.061, 0.143, 0.6123], ["Li", "1a", 0.1238, 0.4061, 0.3043], ["Li", "1a", 0.4508, 0.9329, 0.6353], ["Li", "1a", 0.572, 0.1555, 0.3019], ["Li", "1a", 0.6797, 0.5278, 0.616], ["Li", "1a", 0.8679, 0.7172, 0.3057], ["Mo", "1a", 0.287, 0.6381, 0.9591], ["O", "1a", 0.1146, 0.8514, 0.7192], ["O", "1a", 0.1865, 0.7603, 0.2076], ["O", "1a", 0.4137, 0.5701, 0.7156], ["O", "1a", 0.4219, 0.4116, 0.204], ["O", "1a", 0.7738, 0.0072, 0.2029], ["O", "1a", 0.8411, 0.2721, 0.7153]], "relaxed_in": "r²SCAN+U (U = 2.7 eV on Mo)", "starting_structure": "a calculated one from the Alexandria database"}, "values": {"refractive_index_at_long_wavelengths": 1.96, "electronic_permittivity": 3.86, "refractive_index_at_589_nm": 2.05, "refractive_index_at_589_nm_by_polarisation": {"at 38° from b": 1.99, "at 31° from a": 2.05, "at 12° from c": 2.11}, "birefringence_at_long_wavelengths": 0.084, "birefringence_at_589_nm": 0.123, "abbe_number": null, "onset_of_direct_absorption_at_1_per_μm_eV": 1.91, "onset_above_band_gap_eV": 0.1, "onset_of_direct_absorption_at_10_per_μm_eV": 3.97, "direct_absorption_at_589_nm_per_μm": 2.6, "efficiency_of_an_ideal_solar_cell_0.5_μm_thick_by_direct_absorption_percent": 13.7}, "ground_state": {"method": "r²SCAN+U", "program": "dft", "energy_above_hull_meV_per_atom": 43, "magnetic_order": "ferromagnetic", "kind_of_order_is_decided_in_this_method": false}, "notes_on_the_results": {"notes": ["Every transition is moved up by 0.47 eV, which makes the least direct gap 1.87 eV, as in HSE06. The band gap in HSE06 is 1.81 eV, and without phonons nothing is absorbed between the two.", "The transition across r²SCAN+U's least direct gap, at a point near k = (−0.48, 0.14, 0.01), is weak: its Kane energy 2|p|²/m is 0.03 eV, as a mean over polarisations. No transition at that point up to 3.0 eV higher has a mean Kane energy of 1 eV.", "Some polarisation reaches 1 per μm at 1.87 eV, and at 2.03 eV all of them do, a spread of 0.16 eV. The first polarisation lies at 16° from b and the last at 18° from c, 83° apart.", "Up to 9 eV, the mean ε₂, smoothed by 0.1 eV, has peaks of 0.48 at 2.2 eV, 3.6 at 5.2 eV and 4.6 at 8.4 eV.", "Light of 589 nm lies above the direct gap, so the index there is the real part of a complex one, which we haven't tested and which can change fast with the wavelength. The mean index doesn't rise from 656 nm to 486, where it is 2.11 and 2.00, so it has no Abbe number.", "Sunlight (AM1.5G) offers 19.4 mA/cm² above the band gap of 1.81 eV, of which a film 500 nm thick on a mirror, with no reflection at its front, absorbs 10.0 by direct transitions. With only the radiative loss of a perfect absorber with that gap, a film's efficiency would be 13.7%.", "HSE06 can hold up moments and open a false gap in a compound of a 4d or 5d metal that is really a metal, as many ruthenates and molybdates are.", "The remaining notes are on the crystal's structure and ground state.", "The crystal's relaxation began in space group R3 with 14 atoms in the primitive cell, and didn't keep that symmetry.", "The magnetic order is undecided, since the lowest states are too close to rank with confidence.", "The gap depends on the order: in r²SCAN+U and on the same k-points, another state, with opposed spins and no net moment, has a gap that is 0.14 eV wider."]}, "run_times": {"this_property": ["HSE06 single point with band energies, 2 runs (14 atoms, 60 k-points, bands at 8 k-points, spin-polarised): 58 to 71 s each on 16 vCPUs (Intel Xeon).", "PBEsol+U single point, 2 runs (14 atoms, 3×3×3 k-mesh, spin-polarised): 4 s each on 4 vCPUs (AMD EPYC).", "PBEsol+U search for the lowest filling of the orbitals (14 atoms, 3×3×3 k-mesh, spin-polarised, light settings): 21 s on 4 vCPUs (AMD EPYC).", "r²SCAN+U single point with independent-particle optics (14 atoms, 392 k-points, 74 bands, k·p interpolation between the k-points, spin-polarised): 38 s on 16 vCPUs (AMD EPYC).", "r²SCAN+U single point with independent-particle optics (14 atoms, 392 k-points, 1 k-point for the optics, 23 empty bands, spin-polarised): 33 s on 16 vCPUs (AMD EPYC).", "Together these used 55 vCPU-minutes."]}}